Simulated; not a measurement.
{"formula": "V2WCr3", "space_group": "Cmmm", "property": "magnetic moments under pressure", "method": {"name": "r²SCAN, from cells of slightly less and more volume with the shape and atoms relaxed, at 0 K", "program": "dft", "known_error": "In our tests of r²SCAN on three strongly magnetic metals, the net moment's fall with pressure was within 12% of the measured one in two of them, but three times too small in YFe₂, and in 29 crystals whose d ln m/d ln V was 1 or more, another meta-GGA found no magnetic order in half, and typically differed by a factor of two in the rest."}, "notes": ["r²SCAN can give V, Cr or Mn moments that are too large, or that the real metal lacks, and may then make it far too soft. In one test, on ten metals in which a third or more of the atoms were of those elements and had at least 1 μB, three bulk moduli were 24 to 43% below the measured ones, and the rest within 18%.", "The values leave out spin–orbit coupling.", "The remaining notes are on the crystal's structure and ground state.", "r²SCAN puts the magnetic metals Cr, Fe and Co too low in energy beside many of their compounds, so one that has been made can seem unstable, most of all where that element is among its competing phases.", "r²SCAN can give a metal moments that are too large, or that the real one lacks, and can choose the wrong order."], "structure": {"cell": {"a": 4.205, "b": 12.53, "c": 2.97}, "sites": [["V", "4i", 0, 0.3316, 0], ["W", "2a", 0, 0, 0], ["Cr", "2c", 0.5, 0, 0.5], ["Cr", "4j", 0, 0.1685, 0.5]], "relaxed_in": "r²SCAN", "starting_structure": "a calculated one from the Alexandria database"}, "values": {"log_moment_slope_with_log_volume": 5.48, "hydrostatic_bulk_modulus_GPa": 169}, "ground_state": {"method": "r²SCAN", "program": "dft", "energy_above_hull_meV_per_atom": 80, "magnetic_order": "ferrimagnetic"}, "notes_on_the_results": {"notes": ["With 2% less and more volume (steps of 0.02 in ln V), and the shape and atoms relaxed, in the same magnetic order, the pressure changes by +3.55 and −3.22 GPa, which is a bulk modulus of 169 GPa. Each 1% of volume changes a by 0.29%, b by 0.38% and c by 0.33%.", "The integral of the spin density's size, which is 1.16 μB per atom, changes by −11.32% when squeezed and by +10.58% when stretched, so d ln m/d ln V is 5.48. The net moment changes by −0.078 and +0.043 μB per formula unit."]}, "run_times": {"this_property": ["r²SCAN relaxation in a fixed cell, 6 runs (6 atoms, 1,056 k-points, spin-polarised): from 23 s to 55 s (both of those: 4 steps) on 16 vCPUs (Intel Xeon), summing to 4.0 min."]}}